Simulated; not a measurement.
{"formula": "Y2Au4ZnGa3", "space_group": "P-4m2", "property": "Bader charges", "method": {"name": "r²SCAN, with Bader's analysis of the density", "program": "our DFT code", "known_error": "In our tests on over 100 crystals, our DFT code's and VASP's mean charges of an element differed by 0.01 e in the median, and by about 0.3 e at most, in perchlorates, where our DFT code's match a calculation with all the electrons."}, "notes": ["Sites are numbered by element in the order of the structure's list, and are given only where an element's atoms differ by 0.05 e or more.", "A Bader charge is not an oxidation state: in a salt it's usually smaller, and in an alloy it also counts how the atoms share the space.", "Our own script averages the atoms' charges, and gives any maximum of the density on a bond between two like atoms of a non-metal or metalloid to those atoms.", "Electrons between the atoms, as in an electride, count as an atom's unless the density has a maximum there.", "The values leave out spin–orbit coupling."], "structure": {"cell": {"a": 4.299, "c": 10.556}, "sites": [["Y", "2g", 0, 0.5, 0.2518], ["Au", "1a", 0, 0, 0], ["Au", "1b", 0.5, 0.5, 0], ["Au", "2g", 0, 0.5, 0.6336], ["Zn", "1c", 0.5, 0.5, 0.5], ["Ga", "1d", 0, 0, 0.5], ["Ga", "2g", 0, 0.5, 0.8653]], "relaxed_in": "r²SCAN", "starting_structure": "a calculated one from the Alexandria database"}, "values": {"mean_charges_e": {"Y": 1.82, "Au": -1.21, "Zn": 0.27, "Ga": 0.31}, "charges_of_unlike_sites_e": {"Au1": -0.94, "Au2": -0.94, "Au3": -1.47}, "mean_basin_volumes_Å3": {"Y": 16.7, "Au": 25.3, "Zn": 14.4, "Ga": 15.4}}, "ground_state": {"method": "r²SCAN", "program": "our DFT code", "energy_above_hull_meV_per_atom": 15, "magnetic_order": "none"}, "run_times": {"this_property": ["Our DFT code, r²SCAN single point with Bader charges (10 atoms, 432 k-points): 48 s on 4 vCPUs (AMD EPYC)."]}}